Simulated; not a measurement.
{"formula": "CsTc(SO4)2", "space_group": "P-3", "property": "band gap", "method": {"name": "HSE06, without phonons or spin–orbit coupling", "program": "dft", "known_error": "In our one test on a magnet of a 4d or 5d metal HSE06's gap was about 2 eV wider than the measured one, and in 44 magnetic insulators of 3d metals it missed by 0.7 eV on average."}, "notes": ["The remaining notes are on the crystal's structure and ground state.", "r²SCAN can choose the wrong magnetic order, or give one to a crystal that really has none."], "caution": "The crystal's structure or ground state is in some doubt; see the notes after the results.", "structure": {"cell": {"a": 4.876, "c": 8.997}, "sites": [["Cs", "1a", 0, 0, 0], ["Tc", "1b", 0, 0, 0.5], ["S", "2d", "1/3", "2/3", 0.3065], ["O", "2d", "1/3", "2/3", 0.1451], ["O", "6g", 0.061, 0.3644, 0.3615]], "relaxed_in": "r²SCAN", "starting_structure": "a calculated one, made by putting other elements into a structure from the Materials Project or the Crystallography Open Database and relaxing it with the learned potential PET-OMat"}, "values": {"band_gap_eV": 2.36, "gap_type": "direct", "valence_top_at": "L", "conduction_bottom_at": "L", "least_direct_gap_eV": 2.36}, "ground_state": {"method": "r²SCAN", "program": "dft", "energy_above_hull_meV_per_atom": 21, "band_gap_eV": 0.71, "magnetic_order": "ferromagnetic", "kind_of_order_is_decided_in_this_method": false}, "notes_on_the_results": {"notes": ["Both edges belong to the minority spin.", "The conduction bands are as low at M, to within 0.01 eV.", "The remaining notes are on the crystal's structure and ground state.", "The magnetic order is undecided, since the lowest states are too close to rank with confidence.", "A distortion to a lower symmetry strains the crystal by up to 0.6% and shifts atoms by up to 0.09 Å, which is averaged out in the structure that is given."]}, "run_times": {"this_property": ["HSE06 single point with band energies (12 atoms, 50 k-points, bands at 6 k-points, spin-polarised): 76 s on 16 vCPUs (Intel Xeon)."]}}